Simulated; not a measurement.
{"formula": "Cu2ZnSiS4", "space_group": "Pmn2_1", "property": "an insulator's band gap by Slater's half-occupation idea, a semilocal stand-in for GW", "method": {"name": "the DFT-1/2 method, starting from the crystal as relaxed in r²SCAN", "program": "VASP 6.6.1; Quantum ESPRESSO 7.5 for the free atoms' tabulated potentials", "run_in": "PBEsol-1/2", "in_general": "Ferreira, Marques and Teles's method (2008) adds to PBEsol the change in an atom's potential on losing half an electron, cut off to give the widest gap. It is self-consistent, without spin–orbit coupling. Against Tran and Blaha's measured gaps (2017), ours average 0.3 eV too wide for 32 semiconductors (at worst 1.0), and too narrow for five wide-gap oxides (0.5), seven wide-gap halides (1.0), and copper(I) oxide and halides (0.9). Quantum ESPRESSO's atomic code gives that change in the potential, and VASP the levels. Our own scripts trim the change, add it to the PAW data, choose the shells and radii, and find the band edges.", "caveats": ["The compounds of copper(I) that we compared with measurement have much Cu d at the top too. On average the gaps of three halides and an oxide came out 0.9 eV too narrow, and those of six chalcopyrites with S, Se or Te 0.3 eV.", "Its base functional and its rule for d shells were kept here partly because the alternatives overshot measured gaps further, and this crystal may have been among those compared."]}, "notes": ["In plain PBEsol, the valence top's projection on the atoms' orbitals is 60% Cu d and 37% S p. Half an electron was taken from each of Cu 3d and S 3p."], "values": {"band_gap_in_PBEsol-1/2_in_eV": 2.67, "excess_of_the_least_direct_gap_over_the_band_gap_in_PBEsol-1/2_in_eV": 0}, "structure": {"cell": {"a": 7.311, "b": 6.41, "c": 6.116}, "sites": [["Cu", "4b", 0.248, 0.1717, 0], ["Zn", "2a", 0, 0.3483, 0.4908], ["Si", "2a", 0, 0.6702, 0.9897], ["S", "2a", 0, 0.3553, 0.8738], ["S", "2a", 0, 0.6804, 0.3405], ["S", "4b", 0.2371, 0.8341, 0.8712]], "relaxed_in": "r²SCAN", "starting_structure": "a measured one from the Crystallography Open Database"}, "notes_on_the_results": {"notes": ["Band gap in PBEsol-1/2, by VASP, on the structure that r²SCAN gave: 2.67 eV, direct, at Γ.", "The radii were scanned on a coarser k-mesh, where plain PBEsol gives a gap of 1.32 eV. Each shell was scanned with the other kept shells corrected. With Cu 3d's potential cut off at 1.87, 2.19 and 2.56 Å, the gap is 2.63, 2.66 and 2.62 eV, against 1.68 without it, so 2.18 Å was taken, at the peak of a curve through those. With S 3p's potential cut off at 1.54, 1.80 and 2.11 Å, the gap is 2.54, 2.66 and 2.53 eV, against 2.02 without it, so 1.80 Å was taken.", "With the correction, the projection is 64% Cu d and 32% S p at the valence top, and 42% S s, 20% Si s and 15% Zn s at the conduction bottom. The compounds of copper(I) that we compared with measurement have much Cu d at the top too. On average the gaps of three halides and an oxide came out 0.9 eV too narrow, and those of six chalcopyrites with S, Se or Te 0.3 eV.", "Band gap in r²SCAN itself, by our DFT code in the ground state: 1.79 eV, direct, at Γ."]}, "run_times": {"this_calculation": ["VASP, PBEsol-1/2 ground state and band-edge search, with the coarser runs that choose the correction (16 atoms, 36 k-points): 6.4 min on 16 vCPUs (AMD EPYC)."]}}